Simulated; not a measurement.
{"molecule": "Sb(vinyl)3", "what": "How trivinylantimony ionises, takes up an electron and breaks into ions, in the gas", "formula": "C6H9Sb", "ligands": {"vinyl": "vinyl"}, "about": "Each species is calculated as one molecule in vacuum, in its lowest form found. Molecules are chosen to fill series, and some have never been made.", "series": ["The ions of M(vinyl)3, in the gas", "The ions of SbX3, in the gas", "The ions of SbH₃₋ₙ(vinyl)ₙ, in the gas", "The ions of Sb(vinyl)ₙ, in the gas", "The ions of Sb(vinyl)₃₋ₙClₙ, in the gas", "Ions by the loss of vinyl from M(vinyl)3, in the gas", "Ions by the loss of X from SbX3, in the gas", "Ions by the loss of vinyl from Sb(vinyl)ₙ, in the gas"], "method": {"program": "PySCF 2.15.1, with density fitting. Our own code converges most of its orbitals, by direct minimisation, moves the atoms, and does some of its sums in a faster order.", "structures": "Relaxed in ωB97X-D3(BJ) and def2-TZVP (def2-SVP on C and H past 12 atoms), with core potentials beyond Kr, and with diffuse s and p functions for an anion. Differences of its forces gave the harmonic vibrations. Hirshfeld's charges and spins rest on spherical, spin-restricted Hartree–Fock atoms in their ground configurations, with fractional fillings.", "search": "A neutral's shapes, conformers and spins were searched with the learned potential OrbMol-v2, and then with DFT. Each ion was relaxed in its likely spins, first in def2-SVP, from the neutral's structure, from forms that the potential proposed and, with up to 8 atoms, from stretched and bent ones. It's the lowest form that any start reached, even if its bonds changed. Other isomers weren't searched for, and may lie lower.", "energies": "Differences of single points on those structures, with all electrons and scalar relativity (X2C), in x2c-TZVPPall with diffuse s, p and d functions (on H, x2c-TZVPall with a diffuse s). Each electronic state is the lowest found in ωB97X-D3(BJ), and the other methods start from it. Open shells are unrestricted, and so is a singlet where that was found to lower it. The main method is ωB97M-V, whose VV10 term is added after convergence, and B2GP-PLYP is a double hybrid. Each species has the spin that is lowest in ωB97M-V, unless all three other functionals put another lower. PBE0, and r²SCAN more so, tend to spread a hole or an extra electron too widely, which makes such ions too stable. An anion counts only if it holds its electron, in ωB97M-V and at its own structure, since the energy of one that doesn't depends on the basis.", "CCSD(T)": "On BHandHLYP's determinant of the same state, in x2c-QZVPPall with diffuse s to f functions (on H, x2c-TZVPPall with diffuse s and p). The empty orbitals are cut to the natural ones with fillings over about 10⁻⁴, and MP2 adds the rest. The valence is correlated, with the outer core of groups 1 to 12 and the filled d shell of groups 13 and 14. It isn't extrapolated to a complete basis.", "shared_terms": "Every method's value includes the same spin–orbit shift, from two-component X2C with Boettger's screening, in a split-valence basis, with 30% exact and 70% non-collinear Slater exchange, whose spin part is scaled where a transition metal's spin would otherwise change. In tests that scaling itself lowered a state by up to 0.14 eV (2% of an ionisation energy), and which states had it isn't recorded. The shift can also miss much of a degenerate level's lowering, which matters most in small radicals of heavy metals. Adiabatic values and thresholds are for 0 K, with the same unscaled zero-point energies. Vertical ones have none. An affinity is positive where the anion lies below the neutral.", "neutrals_whose_search_was_refined_in_PBE0-D3(BJ)_in_dft": ["Sb(vinyl)3", "Sb(vinyl)2", "C2H3"]}, "checks_against_measurements": ["On 58 measured vertical ionisation energies of main-group molecules (all closed-shell, and mostly halides, hydrides and organics), ωB97M-V is off by a mean of 0.14 eV (1.3%), which passes the limit of 3% that was set beforehand, as do its trends. It had no case like this one, so this counts as unchecked.", "On 34 measured adiabatic ionisation energies of main-group molecules (mostly small hydrides, halides and alkyls, and none of Ga, In, Sn or Zn), ωB97M-V is off by a mean of 0.16 eV (1.6%), which passes the limit of 3% that was set beforehand, as do its trends. It had no case like this one, so this counts as unchecked.", "On 16 measured thresholds of dissociative ionisation (of halomethanes, three hydrides and three carbonyls), ωB97M-V is off by a mean of 0.25 eV (2.1%), which passes the limit of 3% that was set beforehand, as do its trends. It had no case like this one, so this counts as unchecked.", "Vertical affinities and the other thresholds have no check of their own."], "check_of_the_search": "120 of these molecules, of up to 25 atoms, were drawn at random and calculated again from other starts, with twice the search. Of 63 main-group ones, 59 kept their ionisation energies and adiabatic affinity within 0.05 eV (about 0.5% of an ionisation energy), and in 1 a value changed by over 0.2 eV or only one search found the ion. Of 57 with a transition metal, 54 kept their ionisation energies and adiabatic affinity within 0.05 eV (about 0.5% of an ionisation energy), and in none a value changed by over 0.2 eV or only one search found the ion.", "check_in_a_second_code": "Psi4 1.11 repeated ωB97M-V's single points for 56 small molecules drawn at random, from its own first guess and with no search for the electronic state. Of 99 adiabatic ionisation energies and affinities, 88 agree within 0.02 eV (about 0.2% of an ionisation energy, or 1% of an affinity), and 9 differ by over 0.1 eV. In 8 of those Psi4's total energies are the higher, as they would be if it stopped in a higher state. The median difference is 0.3 meV. ", "ionisation": {"vertical_ionisation_energy": {"eV": {"ωB97M-V": 8.46, "PBE0-D3(BJ)": 8.31, "r²SCAN-D4": 8.23, "B2GP-PLYP-D3(BJ)": 8.42, "CCSD(T)": 8.5}, "agreement": "They agree on its sign, and span 0.27 eV (3% of ωB97M-V's).", "of_which_eV": {"spin–orbit": -0.01}}, "adiabatic_ionisation_energy": {"the_ion_is": "rearranged", "eV": {"ωB97M-V": 6.65, "PBE0-D3(BJ)": 6.37, "r²SCAN-D4": 6.31, "B2GP-PLYP-D3(BJ)": 6.65, "CCSD(T)": 6.81}, "agreement": "They agree on its sign, and span 0.50 eV (8% of ωB97M-V's).", "of_which_eV": {"zero-point": 0.07, "spin–orbit": -0.01}}, "the_ion's_relaxation_from_the_neutral's_structure_in_ωB97M-V_eV": -1.88, "the_orbital_that_is_emptied_in_ωB97M-V": {"percent_on": {"Sb 5p": 52, "C 2p": 25, "Sb 5s": 14, "H 1s": 6}, "rms_radius_Å": 2.0, "without_that_electron_it_is_a": "doublet"}, "notes": ["Sb(vinyl)3⁺ has 1 stretched or broken Sb–C bond (3.14 Å), 1 new Sb–C contact at a bonding distance (2.25 Å) and 1 new C–C contact at a bonding distance (1.44 Å).", "A spectrum is unlikely to show the adiabatic value, since that form is so unlike the neutral, and a barrier may lie between them.", "In the search's def2-SVP, the lowest form with the neutral's bonds is a doublet 1.2 eV higher, which may not be a minimum."]}, "attachment": {"notes": ["At the neutral's structure, Sb(vinyl)3⁻ isn't bound in these calculations, so no vertical affinity is given.", "The lowest form found of Sb(vinyl)3⁻ doesn't hold its electron in ωB97M-V."]}, "breaking": {"a_threshold_is": "The least energy that an electron has to bring, for two parts at rest in their lowest forms. An ion can appear later than that, since no barrier or rate of breaking is calculated, and attachment happens only at the molecule's resonances, which aren't calculated either. A negative threshold means that the step gives out energy. To break a bond into neutrals or an ion pair, an electron usually has to excite the molecule first, which can take several eV more than the energy given. Only the breaks that are listed were calculated, and another, such as one within a ligand or the loss of H2 or HX, may need less.", "breaks": [{"parts": [{"species": "Sb(vinyl)2", "name": "divinylantimony", "spins": {"Sb(vinyl)2": "doublet", "Sb(vinyl)2⁺": "singlet", "Sb(vinyl)2⁻": "singlet"}, "in_ωB97M-V_eV": {"adiabatic ionisation energy": 7.18, "adiabatic electron affinity": 1.29}}, {"species": "C2H3", "name": "vinyl radical", "spins": {"C2H3": "doublet", "C2H3⁺": "singlet", "C2H3⁻": "singlet"}, "in_ωB97M-V_eV": {"adiabatic ionisation energy": 8.45, "adiabatic electron affinity": 0.7}}], "thresholds": [{"bond dissociation energy at 0 K": "Sb(vinyl)3 → Sb(vinyl)2 + C2H3", "eV": {"ωB97M-V": 2.7, "PBE0-D3(BJ)": 2.6, "r²SCAN-D4": 2.4, "B2GP-PLYP-D3(BJ)": 2.74, "CCSD(T)": 2.73}, "agreement": "They agree on its sign, and span 0.34 eV (13% of ωB97M-V's).", "of_which_eV": {"zero-point": -0.17, "spin–orbit": -0.01}}, {"dissociative ionisation": "e⁻ + Sb(vinyl)3 → Sb(vinyl)2⁺ + C2H3 + 2 e⁻", "eV": {"ωB97M-V": 9.88, "PBE0-D3(BJ)": 9.79, "r²SCAN-D4": 9.67, "B2GP-PLYP-D3(BJ)": 9.81, "CCSD(T)": 9.95}, "agreement": "They agree on its sign, and span 0.28 eV (3% of ωB97M-V's).", "of_which_eV": {"zero-point": -0.14, "spin–orbit": -0.02}, "dissociation_energy_of_Sb(vinyl)3⁺_into_these_in_ωB97M-V_eV": 3.23}, {"dissociative ionisation": "e⁻ + Sb(vinyl)3 → Sb(vinyl)2 + C2H3⁺ + 2 e⁻", "eV": {"ωB97M-V": 11.15, "PBE0-D3(BJ)": 11.3, "r²SCAN-D4": 11.15, "B2GP-PLYP-D3(BJ)": 11.31, "CCSD(T)": 11.36}, "agreement": "They agree on its sign, and span 0.21 eV (2% of ωB97M-V's).", "of_which_eV": {"zero-point": -0.22, "spin–orbit": -0.01}, "dissociation_energy_of_Sb(vinyl)3⁺_into_these_in_ωB97M-V_eV": 4.5}, {"dissociative attachment": "e⁻ + Sb(vinyl)3 → Sb(vinyl)2⁻ + C2H3", "eV": {"ωB97M-V": 1.41, "PBE0-D3(BJ)": 1.3, "r²SCAN-D4": 1.06, "B2GP-PLYP-D3(BJ)": 1.42, "CCSD(T)": 1.38}, "agreement": "They agree on its sign, and span 0.36 eV (26% of ωB97M-V's).", "of_which_eV": {"zero-point": -0.22, "spin–orbit": -0.01}}, {"dissociative attachment": "e⁻ + Sb(vinyl)3 → Sb(vinyl)2 + C2H3⁻", "eV": {"ωB97M-V": 2.0, "PBE0-D3(BJ)": 2.08, "r²SCAN-D4": 1.94, "B2GP-PLYP-D3(BJ)": 2.13, "CCSD(T)": 2.07}, "agreement": "They agree on its sign, and span 0.19 eV (9% of ωB97M-V's).", "of_which_eV": {"zero-point": -0.19, "spin–orbit": -0.01}}, {"ion pair": "e⁻ + Sb(vinyl)3 → Sb(vinyl)2⁺ + C2H3⁻ + e⁻", "eV": {"ωB97M-V": 9.18, "PBE0-D3(BJ)": 9.27, "r²SCAN-D4": 9.21, "B2GP-PLYP-D3(BJ)": 9.21, "CCSD(T)": 9.28}, "agreement": "They agree on its sign, and span 0.10 eV (1% of ωB97M-V's).", "of_which_eV": {"zero-point": -0.16, "spin–orbit": -0.02}}]}], "notes": ["In ωB97M-V the lowest dissociative ionisation here is e⁻ + Sb(vinyl)3 → Sb(vinyl)2⁺ + C2H3 + 2 e⁻, at 9.88 eV. It's the lowest in the other methods too.", "In ωB97M-V the lowest dissociative attachment here is e⁻ + Sb(vinyl)3 → Sb(vinyl)2⁻ + C2H3, at 1.41 eV. It's the lowest in the other methods too."]}, "structures": [{"species": "Sb(vinyl)3", "spin": "singlet", "in_ωB97X-D3(BJ)": {"parts": [{"part": "Sb", "count": 1, "Hirshfeld_charge_e": 0.3}, {"part": "vinyl", "count": 3, "distances_Å": {"Sb–C": 2.123}, "Hirshfeld_charge_e": -0.1}], "angles_degrees": {"C–Sb–C": [94, 95, 96]}, "zero_point_energy_eV": 3.449, "atoms_Å": "Sb 0.000 0.000 0.000; C 2.847 -0.745 -0.785; C 1.567 -1.104 -0.912; H 3.662 -1.315 -1.250; H 3.144 0.140 -0.208; H 1.308 -1.998 -1.494; C -1.942 1.147 -2.045; C -1.255 0.053 -1.707; H -1.884 2.071 -1.455; H -2.594 1.177 -2.928; H -1.339 -0.853 -2.321; C -2.183 -2.096 0.571; C -0.933 -1.715 0.844; H -2.811 -1.552 -0.145; H -2.639 -2.970 1.054; H -0.345 -2.286 1.575"}}, {"species": "Sb(vinyl)3⁺", "spin": "doublet", "⟨S²⟩_in_ωB97M-V": 0.78, "starts_relaxed": {"by the learned potential": 36, "by DFT": 4}, "in_ωB97X-D3(BJ)": {"parts": [{"part": "Sb", "count": 1, "Hirshfeld_charge_e": 0.5, "Hirshfeld_spin": 0.52}, {"part": "vinyl", "count": 1, "distances_Å": {"Sb–C": 2.456}, "Hirshfeld_charge_e": 0.22, "Hirshfeld_spin": 0.15}, {"part": "vinyl", "count": 1, "distances_Å": {"Sb–C": 2.08}, "Hirshfeld_charge_e": 0.06, "Hirshfeld_spin": 0.11}, {"part": "vinyl", "count": 1, "distances_Å": {"Sb–C": 3.144}, "Hirshfeld_charge_e": 0.23, "Hirshfeld_spin": 0.22}], "angles_degrees": {"C–Sb–C": [26, 91, 111]}, "zero_point_energy_eV": 3.516, "atoms_Å": "Sb 0.000 0.000 0.000; C 1.497 -1.612 -0.494; C 0.326 -2.405 -0.377; H 1.896 -1.403 -1.491; H 2.225 -1.625 0.326; H -0.258 -2.607 -1.284; C -1.649 1.132 -2.200; C -0.674 0.241 -1.953; H -2.136 1.710 -1.404; H -2.004 1.326 -3.219; H -0.211 -0.314 -2.778; C -1.225 -3.810 0.894; C -0.120 -3.025 0.848; H -1.840 -3.983 0.004; H -1.528 -4.306 1.820; H 0.486 -2.876 1.749"}}], "run_times": ["ωB97X-D3(BJ) relaxations of a neutral species, with its vibrations, and its single points in four functionals and with spin–orbit coupling, and its ions at that structure, its Hartree–Fock orbitals and its dipole in small fields, in PySCF, 2 runs (11 to 16 atoms): 477 to 834 s each on 8 vCPUs (AMD EPYC).", "CCSD(T) in a quadruple-zeta basis, in PySCF, 3 runs (16 atoms): 404 to 2,903 s each on 16 vCPUs (AMD EPYC, Intel Xeon).", "search over the ions' shapes, conformers and spins, with the learned potential OrbMol-v2, 3 runs (5 to 16 atoms): 47 to 153 s each on 4 vCPUs (AMD EPYC).", "ωB97X-D3(BJ) relaxations of a cation, with its vibrations, and its single points in four functionals and with spin–orbit coupling, in PySCF, 2 runs (11 to 16 atoms): 441 to 761 s each on 8 vCPUs (AMD EPYC).", "ωB97X-D3(BJ) relaxations of an anion, in PySCF (16 atoms): 1,142 s on 8 vCPUs (AMD EPYC).", "CCSD(T) in a quadruple-zeta basis, in PySCF, 6 runs (11 atoms): 122 to 723 s each on 8 vCPUs (AMD EPYC).", "ωB97X-D3(BJ) relaxations of an anion, with its vibrations, and its single points in four functionals and with spin–orbit coupling, in PySCF (11 atoms): 638 s on 8 vCPUs (Intel Xeon).", "ωB97X-D3(BJ) relaxations of a neutral species, with its vibrations, and its single points in four functionals and with spin–orbit coupling, and its ions at that structure, its Hartree–Fock orbitals and its dipole in small fields, in PySCF (5 atoms): 86 s on 4 vCPUs (AMD EPYC).", "CCSD(T) in a quadruple-zeta basis, in PySCF, 3 runs (5 atoms): 15 to 20 s each on 4 vCPUs (AMD EPYC).", "ωB97X-D3(BJ) relaxations of a cation, with its vibrations, and its single points in four functionals and with spin–orbit coupling, in PySCF (5 atoms): 48 s on 4 vCPUs (AMD EPYC).", "ωB97X-D3(BJ) relaxations of an anion, with its vibrations, and its single points in four functionals and with spin–orbit coupling, in PySCF (5 atoms): 56 s on 4 vCPUs (AMD EPYC)."]}